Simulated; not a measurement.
{"formula": "BN", "space_group": "P6_3/mmc", "property": "core-level shift in X-ray photoemission", "of": {"line": "B 1s", "reference": "ZrB₂, in space group 191"}, "method": {"name": "r²SCAN without spin–orbit coupling, with a core electron taken out of one atom in a supercell of 96 atoms, and the valence electrons relaxed (ΔSCF). Our own script subtracts the reference crystal's result", "program": "VASP 6.6.1, with our DFT code and pydefect 0.10.1 for a charged supercell's images", "known_error": "In our tests on 31 lines of mostly covalent crystals with a gap and no oxygen or halogen, it missed the measured shifts by 0.3 eV on average, usually too high, and by about 0.9 in diamond, AlN and ZnS, while in ionic oxides most shifts were about 1 eV too high."}, "notes": ["The hole leaves the supercell charged. The screening part includes a correction of +0.41 eV for its periodic images, with the electrons' permittivity of 2.3 to 4.3 that our DFT code gives in r²SCAN.", "Counted from the valence band's top, as the known error's measurements of such crystals are too, a shift tells as much of that top as of the atom's charge. Counted from the Fermi level, as most spectra are, the line would lie higher by up to that top's real distance from the conduction band. The top is r²SCAN's, whose error differs between kinds of state, so a small shift between two crystals with unlike tops may be the functional's.", "A positive shift is a higher binding energy than the reference's. The initial-state part is from the level's depth in the ground state, and the screening part is positive where the hole is screened less well than in the reference. Satellites, vibrations and surfaces are left out.", "The level's depth is from the crystal's own cell, and the screening part from two runs of the supercell with the same settings, with the hole and without. There the hole's atom is a species of its own, and the others may have softer PAW files.", "The reference was calculated at its measured structure.", "The remaining notes are on the crystal's structure and ground state.", "The gap in r²SCAN+rVV10 is typically 20 to 30% too narrow, by our tests."], "structure": {"cell": {"a": 2.499, "c": 7.006}, "sites": [["B", "2c", "1/3", "2/3", 0.25], ["N", "2b", 0, 0, 0.25]], "relaxed_in": "r²SCAN+rVV10", "starting_structure": "a calculated one from the Materials Project"}, "values": {"binding_energy_from_the_valence_band_top_eV": 188.73, "binding_energy_shift_eV": 0.83, "initial_state_part_eV": -1.51, "screening_part_eV": 2.34, "counted_from": "the valence band's top", "reference_counted_from": "the Fermi level"}, "ground_state": {"method": "r²SCAN+rVV10", "program": "our DFT code", "energy_above_hull_meV_per_atom": 14, "magnetic_order": "none"}, "notes_on_the_results": {"notes": ["The remaining notes are on the crystal's structure and ground state.", "The crystal lies 14 meV per atom above another structure of this formula, a measured one (COD 9008997) in space group P6_3/mmc too but with its atoms arranged differently."]}, "run_times": {"this_property": ["Our DFT code, r²SCAN DFPT permittivity and Born charges with their ground state (4 atoms, 324 k-points, 324-point k-mesh for the density and further k-points of its own for the field's response): 4 s on 4 vCPUs (AMD EPYC).", "pydefect, image-charge correction: 2 s on 4 vCPUs (AMD EPYC).", "Its runs, timed or not, include those on its reference."]}}